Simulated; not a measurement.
{"formula": "YRuAl3", "space_group": "Pm-3m", "property": "relaxed structure and formation energy", "method": {"name": "r²SCAN", "program": "dft", "known_error": "On alloys and other crystals with few anions or none in our tests, it missed measured formation enthalpies by 0.05 eV per atom and volumes by 1.5% on average. Its competing phases and elements may have used any of our builds. Put on one zero, their energies agreed within 0.13 meV per atom in nine of ten, but about one magnetic run in fifty ended in another state."}, "notes": ["A learned potential took the relaxation's first steps, and DFT finished it. No distortion of lower symmetry was looked for, except any that an order of spins or orbitals brings, so the crystal may be unstable against one.", "The hull is built from a list of measured and predicted phases of these elements, in the same method. Most of those were relaxed by a learned potential and then loosely by DFT, which in a few left the potential's cell as it was.", "In our tests the cohesive energies of 22 transition metals missed by 0.4 eV per atom on average, and a compound carries its elements' errors in proportion.", "The states at the Fermi level are averaged over about 0.1 eV.", "A label such as Al1 counts that element's sites, in the structure's order.", "The formation energy is relative to hcp Y (ferromagnetic in r²SCAN, unlike the real metal; the moments lower that metal by about 40 meV per Y atom), hcp Ru and fcc Al.", "Our list of phases has no other structure of this formula, so none was compared."], "values": {"formation_energy_eV_per_atom": -0.642, "energy_above_hull_meV_per_atom": 67, "cohesive_energy_eV_per_atom": 4.88, "band_gap_eV": 0.0, "states_at_fermi_level_per_eV_per_atom": 0.35, "unenhanced_sommerfeld_coefficient_mJ_per_K2_per_mol_of_atoms": 0.82, "density_g_per_cm3": 5.12, "volume_Å3_per_atom": 17.56, "magnetic_order": "none", "dimensions_of_bonding": 3, "is_polar": false, "nearest_neighbours_Å": {"Ru–Al": 2.66, "Y–Al": 2.96}, "neighbours": {"Y": "10 Al (8 at 2.96 and 2 at 3.21 Å) and 4 Ru at 3.21 Å", "Ru": "8 Al at 2.66 Å and 4 Y at 3.21 Å [cuboctahedron]", "Al1": "6 Y at 3.21 Å and 8 Al at 3.23 Å", "Al2": "3 Ru at 2.66 Å, 4 Al (3 at 2.68 and 1 at 3.23 Å) and 3 Y at 2.96 Å"}, "lowest_mixture_of_other_formulas": [{"formula": "Y3Ru4Al12", "space_group": "P6_3/mmc", "share_of_atoms": 0.76, "formation_energy_eV_per_atom": -0.72, "structure_is_by_analogy": true}, {"formula": "Y2RuAl3", "space_group": "P6_3/mmc", "share_of_atoms": 0.24, "formation_energy_eV_per_atom": -0.673, "structure_is_by_analogy": true}], "energy_above_that_mixture_meV_per_atom": 67}, "structure": {"cell": {"a": 6.411}, "sites": [["Y", "3c", 0, 0.5, 0.5], ["Ru", "3d", 0.5, 0, 0], ["Al", "1b", 0.5, 0.5, 0.5], ["Al", "8g", 0.2089, 0.2089, 0.2089]], "relaxed_in": "r²SCAN", "before_relaxation": {"source": "a calculated one from the Alexandria database", "space_group": "Pm-3m", "cell": {"a": 6.436}, "sites": [["Y", "3c", 0, 0.5, 0.5], ["Ru", "3d", 0.5, 0, 0], ["Al", "1b", 0.5, 0.5, 0.5], ["Al", "8g", 0.2096, 0.2096, 0.2096]]}}, "notes_on_the_results": {"notes": ["The relaxed crystal is itself among the listed phases, one built by analogy with a form of YRuGa₃.", "No lower state came from starting with parallel or opposed spins."]}, "run_times": {"relaxation_and_ground_state": ["The learned potential PET-MAD, first guess at the structure, which DFT may not use (15 atoms): 12 s on 4 vCPUs (Intel Xeon).", "r²SCAN single point, 7 runs (15 atoms): from 4 s (128 k-points, light settings) to 18 s (128 k-points, spin-polarised, light settings) on 4 vCPUs, summing to 72 s.", "r²SCAN single point, 2 runs (30 atoms, spin-polarised, light settings): 14 s (4×4×4 k-mesh) and 15 s (64 k-points) on 16 vCPUs (AMD EPYC).", "r²SCAN relaxation (15 atoms, 128 k-points, 5 steps): 10 s on 4 vCPUs (AMD EPYC).", "r²SCAN single point with band energies (15 atoms, 256 k-points, bands at 44 k-points): 7 s on 16 vCPUs (AMD EPYC).", "Together these used 16 vCPU-minutes."]}}